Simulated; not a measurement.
{"material": "amorphous Si₉₄Ge₆ oxide", "nominal_atomic_percent": {"Ge": 2.0, "O": 66.67, "Si": 31.33}, "how_its_cells_were_made": "The learned potential PET-MAD-S 1.6 cooled 6 melts of about 99 atoms (starting temperature 4200 to 4500 K) at 92 to 99 K/ps, with its pressure corrected to DFT's, to 45% of their starting temperature, and then to 300 K in a few ps. VASP, in r²SCAN+rVV10 without spin, then relaxed each glass's atoms and volume at 0 K. Springs kept the hot anions from pairing. So fast a quench leaves more disorder than a real glass has, and the composition may really crystallise or unmix.", "cell": "Number 1 of 6. One cell's values scatter about the glass's.", "atoms_in_the_cell": {"Ge": 2, "O": 66, "Si": 31}, "structure": {"method": "A learned potential's quench, last relaxed in r²SCAN+rVV10 by our DFT code.", "cubic_cell_side_angstrom": 11.514, "positions_angstrom": {"Ge": [[4.02, 3.85, 4.98], [5.24, 5.6, 3.55]], "O": [[4.2, 4.79, 8.74], [10.51, 10.66, 0.64], [5.35, 6.09, 1.91], [10.71, 10.07, 9.7], [11.11, 8.61, 3.98], [3.36, 0.35, 1.42], [3.47, 9.37, 0.49], [5.41, 3.83, 3.86], [2.64, 0.83, 6.27], [0.87, 8.94, 11.38], [0.02, 3.44, 3.61], [1.99, 2.63, 8.02], [7.76, 6.66, 0.76], [4.15, 7.4, 8.92], [7.64, 0.21, 0.33], [0.12, 6.69, 7.41], [2.65, 6.14, 7.13], [6.68, 8.56, 8.99], [0.18, 1.48, 5.35], [8.27, 9.75, 7.37], [9.46, 5.39, 7.43], [2.15, 0.66, 3.7], [3.8, 5.6, 4.6], [4.49, 11.37, 10.64], [0.8, 0.93, 1.45], [4.21, 1.28, 8.42], [5.19, 2.34, 10.75], [7.84, 2.7, 11.04], [6.21, 4.68, 11.39], [10.65, 9.23, 6.44], [11.3, 6.4, 2.58], [9.07, 7.62, 2.74], [9.27, 7.65, 8.6], [7.77, 9.29, 1.31], [9.31, 0.83, 9.93], [7.78, 11.43, 2.95], [7.97, 4.98, 5.38], [10.85, 5.84, 9.7], [1.63, 10.04, 2.17], [2.01, 5.9, 9.67], [5.54, 7.28, 11.13], [4.22, 2.99, 6.49], [10.19, 0.03, 7.59], [0.73, 5.49, 0.35], [9.8, 1.61, 0.92], [9.07, 11.0, 5.23], [7.44, 7.35, 6.68], [10.08, 6.33, 4.92], [1.06, 5.37, 5.2], [2.62, 1.79, 10.42], [9.31, 1.89, 4.17], [1.05, 10.52, 5.28], [2.07, 7.43, 1.64], [1.45, 7.98, 5.68], [10.25, 3.68, 5.79], [0.35, 1.01, 9.4], [5.61, 10.64, 1.51], [5.83, 5.18, 6.7], [9.85, 8.22, 0.14], [10.43, 11.49, 3.01], [1.92, 5.0, 2.64], [2.46, 3.23, 4.5], [6.46, 6.09, 9.01], [6.52, 3.56, 8.92], [0.67, 3.59, 10.05], [6.28, 6.67, 4.46]], "Si": [[4.28, 10.79, 0.62], [1.99, 0.12, 2.21], [1.35, 4.31, 3.99], [3.22, 6.08, 8.64], [10.38, 7.22, 3.59], [6.24, 6.15, 0.55], [8.65, 1.34, 11.3], [10.85, 9.42, 11.19], [7.91, 8.28, 7.93], [4.14, 1.33, 10.05], [0.33, 9.1, 5.34], [9.08, 0.31, 3.85], [2.01, 8.93, 1.04], [1.14, 6.11, 1.77], [6.89, 6.09, 5.84], [5.67, 7.41, 9.52], [10.53, 0.1, 9.17], [10.69, 2.57, 4.71], [5.76, 4.83, 8.28], [10.31, 6.43, 8.3], [3.26, 1.93, 7.27], [1.31, 6.51, 6.33], [9.55, 10.4, 6.65], [7.22, 10.78, 1.56], [9.51, 5.09, 5.84], [10.78, 0.45, 1.5], [8.64, 7.95, 1.22], [6.45, 3.32, 10.54], [0.69, 5.19, 10.3], [1.38, 2.26, 9.49], [1.49, 0.54, 5.16]]}}, "density": {"method": "The volume that VASP's r²SCAN+rVV10 gave after the learned potential's quench.", "known_error": "It was 4% from the measured density (root mean square) in 45 oxide glasses and dense films.", "g_per_cm3": 2.25}, "thermal_conductivity": {"method": "Calculated by the harmonic theory of Allen and Feldman, in r²SCAN+rVV10 without spin, by our plane-wave PAW DFT code. That relaxed the cell's atoms again at its volume, to 0.003 eV/Å, and found its force constants by perturbation theory, at 500 eV and Γ. They were interpolated to 4×4×4 wavevectors, with the long-ranged forces of the Born charges. A mode's diffusivity sums its couplings to the others by the heat flux, and we gave that sum's delta function a Gaussian's standard deviation of 1.5 meV, which is four spacings of the lower half of the modes. The modes have Bose–Einstein statistics, and the structure is frozen at every temperature. Anharmonicity, the long free paths of sound waves, any electrons' heat and a film's interfaces are left out.", "known_error": "It usually reads low, and it failed its check on films. For about 55 bulk oxide glasses at room temperature, it gave a median 0.8 of the measured value, and 0.65 to 1.1 for eight in ten. About a quarter of those were measured as diffusivities, which we multiplied by our own heat capacities. For 19 oxide and nitride films the median was 0.8 too, but that range was 0.5 to 1.6, and it predicted the changes between one laboratory's films no better than assuming none. In–Zn and In–Ga–Zn oxides read 0.45 to 0.75, and no oxide of Hf or Zr could be checked. Other temperatures are nearly unchecked, and the cold values can be much lower still, as Si₃N₄'s was at 100 K.", "at_300_k_w_per_m_k": 0.913, "along_x_y_and_z_at_300_k_w_per_m_k": [0.956, 0.808, 0.977], "by_temperature_w_per_m_k": {"100 K": 0.462, "150 K": 0.639, "200 K": 0.76, "250 K": 0.848, "300 K": 0.913, "400 K": 1.0, "500 K": 1.06, "600 K": 1.1}}, "dielectric_response": {"method": "Perturbation theory in r²SCAN+rVV10 by our DFT code, on a shifted 2×2×2 mesh, with the ions' part from the harmonic modes at Γ. One soft mode can dominate that part in a cell.", "known_error": "These weren't themselves checked against measurements. In 356 oxide cells both constants were a median 2% above those of a method in VASP, whose static constant erred by about 25% against measured oxides. That one was 1.6 to 1.8 times too high for five of nine films with much La or Zr, and only 0.4 to 0.6 of the four highest measured constants, those of Nb₂O₅, SrTa₂O₆, LaLuO₃ and a bismuth borate.", "electronic_dielectric_constant": 2.13, "static_dielectric_constant": 3.73, "mean_born_charges_e": {"Ge": 2.84, "O": -1.59, "Si": 3.21}}, "run_times": ["r²SCAN+rVV10 relaxation, perturbation theory with a field and Allen–Feldman sums in our DFT code (99 atoms): 465 s on 16 vCPUs (AMD EPYC)."]}